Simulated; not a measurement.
{"formula": "BaCeCl6", "space_group": "C2/m", "property": "Bader charges", "method": {"name": "r²SCAN+rVV10, with Bader's analysis of the density", "program": "our DFT code", "known_error": "In our tests on over 100 crystals, our DFT code's and VASP's mean charges of an element differed by 0.01 e in the median, and by about 0.3 e at most, in perchlorates, where our DFT code's match a calculation with all the electrons."}, "notes": ["Sites are numbered by element in the order of the structure's list, and are given only where an element's atoms differ by 0.05 e or more.", "A Bader charge is not an oxidation state: in a salt it's usually smaller, and in an alloy it also counts how the atoms share the space.", "Our own script averages the atoms' charges, and gives any maximum of the density on a bond between two like atoms of a non-metal or metalloid to those atoms.", "The remaining notes are on the crystal's structure and ground state.", "The gap of a halide in r²SCAN+rVV10 is typically 25 to 35% too narrow, by our tests."], "caution": "The crystal's structure or ground state is in some doubt; see the notes after the results.", "structure": {"cell": {"a": 8.401, "b": 8.522, "c": 7.255, "beta": 110.8}, "sites": [["Ba", "2a", 0, 0, 0], ["Ce", "2d", 0, 0.5, 0.5], ["Cl", "4i", 0.1868, 0, 0.4754], ["Cl", "8j", 0.099, 0.2964, 0.7936]], "relaxed_in": "r²SCAN+rVV10", "starting_structure": "a calculated one from the Alexandria database"}, "values": {"mean_charges_e": {"Ba": 1.68, "Ce": 2.21, "Cl": -0.65}, "charges_of_unlike_sites_e": {"Cl1": -0.61, "Cl2": -0.67}, "mean_basin_volumes_Å3": {"Ba": 27.9, "Ce": 17.6, "Cl": 31.9}}, "ground_state": {"method": "r²SCAN+rVV10", "program": "our DFT code", "energy_above_hull_meV_per_atom": 61, "magnetic_order": "none"}, "notes_on_the_results": {"notes": ["The basins leave out 2% of the cell, where the density is under 0.001 electrons per bohr³.", "The remaining notes are on the crystal's structure and ground state.", "The crystal's relaxation moved far from the starting structure."]}, "run_times": {"this_property": ["Our DFT code, r²SCAN+rVV10 single point with Bader charges (8 atoms, 175 k-points): 72 s on 4 vCPUs (Intel Xeon)."]}}